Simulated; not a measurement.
{"formula": "La2Ga3Al", "space_group": "Fmmm", "property": "relaxed structure and formation energy", "method": {"name": "r²SCAN", "program": "dft", "known_error": "On alloys and other crystals with few anions or none in our tests, it missed measured formation enthalpies by 0.05 eV per atom and volumes by 1.5% on average. Its competing phases and elements may have used any of our builds. Put on one zero, their energies agreed within 0.13 meV per atom in nine of ten, but about one magnetic run in fifty ended in another state."}, "notes": ["A learned potential took the relaxation's first steps, and DFT finished it. No distortion of lower symmetry was looked for, except any that an order of spins or orbitals brings, so the crystal may be unstable against one.", "The hull is built from a list of measured and predicted phases of these elements, in the same method. Most of those were relaxed by a learned potential and then loosely by DFT, which in a few left the potential's cell as it was.", "The states at the Fermi level are averaged over about 0.1 eV.", "A label such as La1 counts that element's sites, in the structure's order.", "The formation energy is relative to double hcp La, α-Ga and fcc Al.", "Our list of phases has no other structure of this formula, so none was compared."], "values": {"formation_energy_eV_per_atom": -0.753, "energy_above_hull_meV_per_atom": 2, "cohesive_energy_eV_per_atom": 4.08, "band_gap_eV": 0.0, "states_at_fermi_level_per_eV_per_atom": 0.48, "unenhanced_sommerfeld_coefficient_mJ_per_K2_per_mol_of_atoms": 1.14, "density_g_per_cm3": 5.85, "volume_Å3_per_atom": 24.32, "magnetic_order": "none", "dimensions_of_bonding": 3, "is_polar": false, "nearest_neighbours_Å": {"Ga–Ga": 2.49, "Ga–Al": 2.5, "La–Ga": 3.34, "La–Al": 3.36}, "neighbours": {"La1": "4 Al at 3.36 Å and 8 Ga (4 at 3.36 and 4 at 3.37 Å)", "La2": "10 Ga (6 at 3.34 and 4 at 3.38 Å) and 2 Al at 3.38 Å", "Ga1": "2 Ga at 2.50 Å, 1 Al at 2.51 Å and 6 La (2 at 3.34 and 4 at 3.36 Å)", "Ga2": "2 Ga at 2.49 and 2.50 Å, 1 Al at 2.50 Å and 6 La (2 at 3.34, 2 at 3.37 and 2 at 3.38 Å)", "Al": "3 Ga (2 at 2.50 and 1 at 2.51 Å) and 6 La (4 at 3.36 and 2 at 3.38 Å)"}, "lowest_mixture_of_other_formulas": [{"formula": "LaGa2", "space_group": "P6/mmm", "share_of_atoms": 0.5, "formation_energy_eV_per_atom": -0.819, "structure_is_from": "the Materials Project"}, {"formula": "LaGaAl", "space_group": "P-6m2", "share_of_atoms": 0.5, "formation_energy_eV_per_atom": -0.691, "structure_is_by_analogy": true}], "energy_above_that_mixture_meV_per_atom": 2}, "structure": {"cell": {"a": 8.657, "b": 8.998, "c": 14.984}, "sites": [["La", "8f", 0.25, 0.25, 0.25], ["La", "8h", 0, 0.2465, 0], ["Ga", "8i", 0, 0, 0.1662], ["Ga", "16n", 0.2502, 0, 0.417], ["Al", "8i", 0, 0, 0.3337]], "relaxed_in": "r²SCAN", "before_relaxation": {"source": "a calculated one from the Alexandria database", "space_group": "Fmmm", "cell": {"a": 8.705, "b": 8.896, "c": 15.117}, "sites": [["La", "8f", 0.25, 0.25, 0.25], ["La", "8h", 0, 0.2469, 0], ["Ga", "8i", 0, 0, 0.1668], ["Ga", "16n", 0.2499, 0, 0.417], ["Al", "8i", 0, 0, 0.3337]]}}, "notes_on_the_results": {"notes": ["The relaxed crystal is itself among the listed phases, one from Alexandria.", "No lower state came from starting with parallel or opposed spins."]}, "run_times": {"relaxation_and_ground_state": ["The learned potential PET-MAD, first guess at the structure, which DFT may not use (12 atoms): 12 s on 4 vCPUs (Intel Xeon).", "r²SCAN single point, 6 runs (12 atoms): from 11 s (128 k-points, light settings) to 33 s (128 k-points, spin-polarised, light settings) on 4 vCPUs (AMD EPYC), summing to 2.4 min.", "r²SCAN single point, 5 runs: from 10 s (12 atoms, 360 k-points) to 18 s (24 atoms, 64 k-points, spin-polarised, light settings) on 16 vCPUs (AMD EPYC), summing to 70 s.", "r²SCAN relaxation (12 atoms, 147 k-points, 5 steps): 12 s on 16 vCPUs (AMD EPYC).", "r²SCAN single point with band energies (12 atoms, 189 k-points, bands at 136 k-points): 13 s on 16 vCPUs (AMD EPYC).", "Together these used 36 vCPU-minutes."]}}